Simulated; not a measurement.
{"formula": "Hf4ZrC4", "space_group": "I4/m", "property": "orbital make-up of the electronic states", "method": {"name": "r²SCAN, with Löwdin's projections of the states", "program": "our DFT code", "known_error": "In our tests on 61 crystals, our DFT code and VASP agreed within 0.05 eV on a centre and 1 point on a share nine times in ten, but another choice of orbitals often changes a share by 10 to 60% of itself, and typically moves a centre by 0.1 eV, or by 0.3 for an early metal's d and 0.7 for a metal's p."}, "notes": ["Our DFT code projects the states on free atoms' orbitals, made orthogonal by Löwdin's method, and our own script averages over energy, so counts and shares are approximate.", "A shell's centre is the mean energy of the middle 80% of its filled states, over all its element's atoms, and its marks are the means around their 10% and 90% points. Its count includes its share of the bonds, so a formally empty shell has one too.", "Energies are from the Fermi level, and states are counted down to −17 eV. A shell may have gaps between its marks, so its centre is a mean and needn't be a level. Weight in a distant band can pull a mark far out, and the centre too.", "Densities of states are of both spins, and are converged to about 5%, except beside narrow peaks and in dips. Those at the Fermi level are averaged over about 0.1 eV, so beside a steep edge they take in its tail.", "The rest of the states lies in shells that aren't named, such as most elements' outer s, or in no orbital, as between the atoms. Most metals' empty p shells aren't projected on, so their neighbours' counts and shares take in part of that weight.", "These states are calculated without spin–orbit coupling, which would split Hf 5d."], "structure": {"cell": {"a": 7.398, "c": 4.618}, "sites": [["Hf", "8h", 0.1869, 0.3893, 0], ["Zr", "2a", 0, 0, 0], ["C", "8h", 0.0992, 0.7007, 0]], "relaxed_in": "r²SCAN", "starting_structure": "a calculated one from the Alexandria database"}, "values": {"filled_shells": {"Hf 5d": {"electrons_per_atom": 2.8, "centre_eV": null, "lower_mark_eV": null, "upper_mark_eV": -0.9}, "Zr 4d": {"electrons_per_atom": 2.8, "centre_eV": -2.71, "lower_mark_eV": null, "upper_mark_eV": -0.6}, "C 2p": {"electrons_per_atom": 3.4, "centre_eV": -3.19, "lower_mark_eV": -5.0, "upper_mark_eV": -1.8}}, "states_at_the_fermi_level_per_eV_per_atom": 0.21, "mean_states_per_eV_per_atom_in_ranges_from_the_fermi_level": {"−1.5 to 0 eV": 0.3, "−0.3 to 0 eV": 0.23, "0 to 0.3 eV": 0.26, "0 to 1.5 eV": 0.33}, "shares_at_the_fermi_level_percent": {"Hf 5d": 58, "Zr 4d": 20, "C 2p": 18, "the rest": 3}, "states_at_the_fermi_level_per_eV_per_atom_of_its_element": {"Hf 5d": 0.28, "Zr 4d": 0.39, "C 2p": 0.088}}, "ground_state": {"method": "r²SCAN", "program": "our DFT code", "energy_above_hull_meV_per_atom": 28, "magnetic_order": "none"}, "notes_on_the_results": {"notes": ["Part of Hf 5d lies far down, among the s bands, which pull its lower mark down to −9.5 eV, and can pull its centre too, which comes out at −3.45 eV, so neither is given as a value.", "Part of Zr 4d lies far down, among the s bands, which pull its lower mark down to −7.9 eV, so that isn't given as a value.", "Within 1.5 eV of the Fermi level the density of states, per eV and atom and averaged over about 0.1 eV, is highest (0.52) at +1.20 eV. Within 1.5 eV of the Fermi level it is lowest (0.20) at −0.55 eV."]}, "run_times": {"this_property": ["Our DFT code, r²SCAN single point with density of states (9 atoms, 9×9×9 k-mesh, 17×17×17 k-mesh for the density of states): 28 s on 16 vCPUs (AMD EPYC)."]}}